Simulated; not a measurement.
{"formula": "C5H8O3S2", "space_group": "P2_1/c", "property": "Bader charges", "method": {"name": "r²SCAN+rVV10, with Bader's analysis of the density", "program": "our DFT code", "known_error": "In our tests on over 100 crystals, our DFT code's and VASP's mean charges of an element differed by 0.01 e in the median, and by about 0.3 e at most, in perchlorates, where our DFT code's match a calculation with all the electrons."}, "notes": ["Sites are numbered by element in the order of the structure's list, and are given only where an element's atoms differ by 0.05 e or more.", "A Bader charge is not an oxidation state: in a salt it's usually smaller, and in an alloy it also counts how the atoms share the space.", "Our own script averages the atoms' charges, and gives any maximum of the density on a bond between two like atoms of a non-metal or metalloid to those atoms.", "The remaining notes are on the crystal's structure and ground state.", "In a crystal of molecules, the gap in r²SCAN+rVV10 was typically 35 to 45% narrower than by G₀W₀ in our tests."], "values": {"mean_charges_e": {"C": 0.42, "H": 0.14, "O": -1.21, "S": 0.2}, "charges_of_unlike_sites_e": {"C1": 0.4, "C2": -0.01, "C3": -0.14, "C4": 1.7, "C5": 0.13, "H1": 0.03, "H2": 0.14, "H3": 0.05, "H4": 0.12, "H5": 0.06, "H6": 0.04, "H7": 0.04, "H8": 0.66, "O1": -1.13, "O2": -1.23, "O3": -1.26}, "mean_basin_volumes_Å3": {"C": 8.0, "H": 5.7, "O": 16.0, "S": 27.8}}, "structure": {"cell": {"a": 4.641, "b": 14.476, "c": 11.655, "beta": 100.96}, "sites": [["C", "4e", 0.0268, 0.0822, 0.2105], ["C", "4e", 0.1746, 0.5046, 0.6808], ["C", "4e", 0.1918, 0.2116, 0.5007], ["C", "4e", 0.347, 0.1202, 0.5033], ["C", "4e", 0.3523, 0.6819, 0.3887], ["H", "4e", 0.0198, 0.562, 0.666], ["H", "4e", 0.0067, 0.2105, 0.4263], ["H", "4e", 0.0836, 0.5734, 0.2153], ["H", "4e", 0.1028, 0.2193, 0.5802], ["H", "4e", 0.1771, 0.1408, 0.2282], ["H", "4e", 0.2689, 0.005, 0.1028], ["H", "4e", 0.3505, 0.523, 0.7535], ["H", "4e", 0.3192, -0.0051, 0.5531], ["O", "4e", 0.1978, 0.6052, 0.3909], ["O", "4e", 0.2295, 0.0579, 0.5617], ["O", "4e", 0.4528, 0.6047, 0.0494], ["S", "4e", 0.3207, 0.7422, 0.7822], ["S", "4e", 0.4025, 0.1891, 0.9773]], "relaxed_in": "r²SCAN+rVV10", "starting_structure": "a measured one from the Crystallography Open Database"}, "ground_state": {"method": "r²SCAN+rVV10", "program": "our DFT code", "energy_above_hull_meV_per_atom": 175, "magnetic_order": "none"}, "notes_on_the_results": {"notes": ["The remaining notes are on the crystal's structure and ground state.", "Its volume ends 6% smaller than in the measured structure from which it began. The calculation leaves out thermal and zero-point expansion."]}, "run_times": {"this_property": ["Our DFT code, r²SCAN+rVV10 single point with Bader charges (72 atoms, 56 k-points): 73 s on 16 vCPUs (Intel Xeon)."]}}